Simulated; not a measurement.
{"formula": "UB4", "space_group": "P4/mbm", "property": "relaxed structure and ground state", "method": {"name": "vdW-DF-cx", "program": "VASP 6.6.1", "in_general": "The crystal is relaxed with density functional theory in VASP, a plane-wave PAW code, using vdW-DF-cx, a nonlocal van der Waals functional, with spin. DFT starts from a learned potential's guess (PET-MAD or PET-OMat) where that lies near the starting structure, and from the starting structure too where the guess goes far. A few collinear magnetic orders are tried wherever a moment survives, and the relaxation keeps the starting symmetry unless such an order lowers it. All this is at 0 K, for perfectly ordered crystals, without zero-point energy, spin–orbit coupling or a Hubbard U. VASP gives the energies, forces and stresses, and our own optimiser moves the atoms and the cell, with the stress corrected for the finite cutoff.", "caveats": ["Spin–orbit coupling, which is left out, splits the 5f bands of uranium, and DFT can miss strong correlation in them, so the real states at the Fermi level may be quite different."]}, "notes": ["Uranium has no stable isotope, so this crystal is radioactive."], "structure": {"cell": {"a": 7.007, "c": 3.934}, "sites": [["U", "4g", 0.1901, 0.6901, 0], ["B", "4e", 0, 0, 0.1998], ["B", "4h", 0.4133, 0.9133, 0.5], ["B", "8j", 0.0387, 0.1796, 0.5]], "relaxed_in": "vdW-DF-cx", "starting_structure": "a measured one from the Crystallography Open Database", "before_relaxation": {"space_group": "P4/mbm", "cell": {"a": 7.08, "c": 3.978}, "sites": [["U", "4g", 0.19, 0.69, 0], ["B", "4e", 0, 0, 0.213], ["B", "4h", 0.414, 0.914, 0.5], ["B", "8j", 0.042, 0.174, 0.5]]}}, "values": {"volume_Å3_per_atom": 9.66, "density_g_per_cm3": 9.67, "formation_energy_eV_per_atom": -0.502, "band_gap_eV": 0.0, "magnetic_order": "none"}, "measured": ["Measured at an unlisted temperature: a = 7.080 Å and c = 3.978 Å (Blum and Bertaut, Acta Crystallographica, 1954; COD 1008113). The relaxed volume is 3.1% smaller. In the measured cell, the relaxed fractional coordinates put every atom within 0.06 Å of its measured place."], "notes_on_the_results": {"notes": ["Relaxed UB₄: space group P4/mbm, 20 atoms in the primitive cell, 9.66 Å³ per atom, 9.67 g/cm³", "Neighbours: U has 18 B at 2.67 to 2.96 Å and 5 U (4 at 3.60 and 1 at 3.77 Å). B1 has 5 B (1 at 1.57 and 4 at 1.75 Å) and 4 U at 2.67 Å. B2 has 3 B (2 at 1.67 and 1 at 1.72 Å) and 6 U (4 at 2.86 and 2 at 2.96 Å). B3 has 5 B (1 at 1.67, 2 at 1.75 and 2 at 1.82 Å) and 4 U (2 at 2.70 and 2 at 2.74 Å).", "Formation energy: −0.502 eV per atom, from α-U (space group Cmcm) and α-rhombohedral B (space group R-3m).", "Magnetism: no moments survive from a start with parallel spins.", "Band gap (vdW-DF-cx): none, so it is a metal. The density of states at the Fermi level, averaged over about 0.1 eV, is 0.70 per eV per atom. Spin–orbit coupling, which is left out, splits the 5f bands of uranium, and DFT can miss strong correlation in them, so the real states at the Fermi level may be quite different."]}, "run_times": {"this_calculation": ["VASP, vdW-DF-cx single point, 2 runs (20 atoms): 63 s (24 k-points, spin-polarised, light settings) and 71 s (224 k-points) on 32 vCPUs (AMD EPYC).", "The learned potential PET-OMat, finite-difference Hessian to precondition DFT's relaxation, 2 runs (20 atoms): 9 to 14 s each on 4 vCPUs (Intel Xeon).", "VASP, vdW-DF-cx relaxation, 2 runs (20 atoms, 3 steps): 1.8 min (90 k-points) and 3.4 min (224 k-points) on 32 vCPUs (AMD EPYC).", "VASP, vdW-DF-cx single point with band energies (20 atoms, 224 k-points, bands at 74 k-points): 1.7 min on 32 vCPUs (Intel Xeon).", "Together these used 4.9 vCPU-hours."]}}